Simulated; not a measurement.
{"what": "One Ar atom of 15 eV hits bare Ru(0001), along the normal, as an ion from a plasma would", "aimed_at": "point 1 of an evenly scattered sequence", "series": "Other records change one of the energy, the projectile, the angle, the aim and the surface.", "method": "Born–Oppenheimer dynamics on r²SCAN forces from plane-wave PAW DFT in VASP, at a cutoff of 400 eV, with the PAW files Ru_sv_GW and Ar_GW, the Γ point, Gaussian smearing of 0.2 eV and no dipole correction. Our script moved the atoms by velocity Verlet, with a varying time step. The slab was relaxed in r²SCAN, to forces of 0.02 eV/Å, and starts at rest, with no thermal or zero-point motion. The Ar arrives as a neutral atom with 15 eV far from the surface, and stands for an ion that has been neutralised on its way in. The atoms at the slab's back are on weak springs, with friction and a mass of at least 16 daltons, so that they take up the shock as a deep solid would. Atoms over 5.3 Å to the side of the first contact have a weaker friction, which takes up what would have spread sideways, unless the projectile has touched them or they're off their sites. Spin-polarised states are tried as atoms come loose, but only for H and for those with two or more unpaired electrons when free, and not always for fast ones, which can be taken out from 1 Å beyond a bond's length. If a trial's state is lower, and the atom or group that gains the moment is loose, that gets the difference back as motion, having been pulled back by too high a state. Otherwise the difference is lost. Whatever comes clear of the slab is taken out of the cell, and its energy is corrected for the rest of its way by calculating it and the slab apart. The run ends 60 fs after the last atom had 1 eV or was on its way out, or at a limit of time or steps. It goes on for up to 510 fs after the hardest collision while a halogen, or a projectile heavier than He, is driven in and most of the energy is potential, since it may then rebound. If a bond has changed, an atom other than H is over 2 Å from its place, or the slab has gained or lost an atom, it's then relaxed with its back held, which is a sudden quench.", "surface": "The slab was cut from the bulk crystal, with 5 atomic layers. The lowest 2 are held at the bulk's places. For this impact it was repeated sideways, to 2.33 times the area. The cell is Ru₁₄₀, over 176 Å², and 8.4 Å thick. Here only 28 atoms count as its back, and the rest are free.", "known_errors": "This is one trajectory, and no yield or mean. The first collision changes smoothly with the aim and the energy, but what leaves and what damage stays can change wholly with a shift of a few tenths of an Å, as a real surface's vibrations would bring. The surface is undamaged, where one under a plasma is soon disordered. The electrons stay in their ground state, so an ion's neutralisation energy and any heating of the electrons are left out. The usual cells' sizes and frictions were tested with the learned potential NEP89 and a ZBL repulsion, on 780 impacts of Ar at 25 to 75 eV on 13 surfaces, against cells of about 800 to 1,500 atoms, which for the amorphous ones were wider but no deeper. The projectile's fate was the same in 97%, and the energy that it kept differed by a mean 0.4% of the impact's. Where either cell lost an atom off its top, both lost as many in about 70%. The counts of broken bonds differed by 28% of their mean. In r²SCAN this method passed our check against measured scattering and trapping of noble gases on Pt and W, which doesn't test damage or sputtering. For Xe of 4 to 14 eV on Pt(111), the 89 of 96 trajectories that left at the measured angles lost a mean 47% of their energy, against 53% measured at 800 K (Rettner, Barker and Bethune, Phys. Rev. Lett. 67, 2183 (1991), read off a later replot). Their mean error was 11% of the loss, and 34% of its larger changes, of which 94% had the right sign. That met the mark that we had set beforehand. Of He atoms of 8, 15 and 25 eV on W(100), in a narrower cell of 64 atoms with the c(2×2) reconstruction, 0 of 32, 4 of 32, 9 of 32 weren't reflected, which a thin slab and a short run overstate, against 1%, 6%, 20% measured (van Gorkum and Kornelsen, Radiat. Eff. 52, 25 (1980)). That met the mark that we had set beforehand.", "depths": "Depths count down from the host's top, which is the highest atom of its own elements in the slab at rest, outside any loose molecule, and are negative above that. Bonds are judged by distance.", "first_atoms_near_the_line_of_flight_in_r²SCAN": [{"atom": "Ru", "depth_Å": 0.0, "off_the_line_by_Å": 0.77, "bonded_to": "9 Ru", "its_shortest_bond_Å": 2.57, "Bader_charge_e": -0.06}, {"atom": "Ru", "depth_Å": 2.05, "off_the_line_by_Å": 1.3, "bonded_to": "12 Ru", "its_shortest_bond_Å": 2.57, "Bader_charge_e": 0.07}, {"atom": "Ru", "depth_Å": 2.05, "off_the_line_by_Å": 1.39, "bonded_to": "12 Ru", "its_shortest_bond_Å": 2.57, "Bader_charge_e": 0.07}, {"atom": "Ru", "depth_Å": 4.2, "off_the_line_by_Å": 0.77, "bonded_to": "12 Ru", "its_shortest_bond_Å": 2.65, "Bader_charge_e": -0.01}], "outcome_in_r²SCAN": "The Ar is reflected, and keeps 7.07 eV (47.1% of its energy). Nothing else leaves within 240 fs. No bond is left broken or new.", "the_trajectory_in_r²SCAN": {"fs": 240, "steps": 80, "the_projectile's_greatest_depth_Å": -1.28, "its_closest_approaches_Å": {"Ru": 1.66}, "what_came_clear": [{"what": "Ar", "through": "the top", "clear_after_fs": 121, "kinetic_energy_far_away_eV": 7.07, "degrees_from_the_normal": 38, "turned_by_degrees": 142, "cost_of_the_rest_of_its_way_when_taken_out_eV": 0.02}], "greatest_kinetic_energy_of_one_of_the_slab's_atoms_eV": {"Ru": {"in_the_trajectory": 5.34, "from_a_head-on_collision_of_two_free_atoms": 12.18}}, "where_the_energy_is_at_the_end_eV": {"the_motion_of_all_that_left": 7.07, "the_motion_of_all_that_stayed": 3.19, "potential_energy": 3.65, "taken_up_by_friction": 1.21, "lost_by_the_total's_error": -0.12}, "some_steps": {"columns": ["fs", "the projectile's depth, Å", "its kinetic energy, eV", "its nearest atom, Å", "the slab's kinetic energy, eV", "the potential energy, eV"], "rows": [[1.3, -4.04, 15.03, "Ru 4.11", 0.0, -0.03], [8.9, -3.39, 14.98, "Ru 3.48", 0.0, -0.02], [16.6, -2.74, 14.81, "Ru 2.85", 0.0, 0.15], [24.3, -2.09, 13.7, "Ru 2.23", 0.01, 1.25], [35.2, -1.37, 3.5, "Ru 1.66", 1.5, 10.05], [52.2, -1.46, 4.96, "Ru 2.20", 4.7, 5.39], [64.8, -1.9, 6.31, "Ru 2.45", 3.2, 5.55], [76.3, -2.4, 6.87, "Ru 2.89", 3.7, 4.49], [87.5, -2.9, 7.04, "Ru 3.40", 2.94, 5.09], [109.7, -3.92, 7.1, "Ru 4.11", 2.47, 5.49], [120.8, -4.43, 7.09, "Ru 4.53", 2.58, 5.37], [162.4, null, null, null, 4.41, 3.27], [204.4, null, null, null, 4.02, 3.26]]}}, "the_hardest_collision": {"about": "The step with the greatest force on the projectile, before anything had left. Its potential energy counts from the slab at rest and the projectile far away, and is a single point in each method on r²SCAN's structures. ", "fs": 35.2, "depth_Å": -1.37, "nearest_atom": "Ru", "distance_Å": 1.66, "r²SCAN_force_eV_per_Å": 35.4, "the_projectile's_kinetic_energy_eV": 3.5, "potential_energy_eV": {"r²SCAN": 10.05, "r²SCAN+rVV10": 9.83, "PBEsol": 9.38, "RPBE": 10.85}, "the_methods'_spread": "1.47 eV, which is 10% of the impact's energy"}, "starting_structure": {"about": "36 atoms at and beneath the first contact, relaxed in r²SCAN. All places are in Cartesian Å, with x and y from the aim, and z from the host's top. The line of flight crosses x = y = 0 at z = 2.00.", "cell": [[9.343, -10.788, 0.0], [14.014, 2.697, 0.0], [0.0, 0.0, 22.4]], "atoms": ["Ru -0.77 -0.04 0.00", "Ru 1.57 1.30 0.00", "Ru 1.57 -1.39 0.00", "Ru -0.77 2.65 0.00", "Ru -0.77 -2.74 0.00", "Ru -3.10 1.30 0.00", "Ru -3.10 -1.39 0.00", "Ru 3.90 -0.04 0.00", "Ru 1.57 4.00 0.00", "Ru 1.57 -4.09 0.00", "Ru 3.90 2.65 0.00", "Ru 3.90 -2.74 0.00", "Ru -3.10 4.00 0.00", "Ru -3.10 -4.09 0.00", "Ru -0.77 5.35 0.00", "Ru 0.01 1.30 -2.05", "Ru 0.01 -1.39 -2.05", "Ru -2.33 -0.04 -2.05", "Ru 2.35 -0.04 -2.05", "Ru -2.33 2.65 -2.05", "Ru 2.35 2.65 -2.05", "Ru -2.33 -2.74 -2.05", "Ru 2.35 -2.74 -2.05", "Ru 0.01 4.00 -2.05", "Ru 0.01 -4.09 -2.05", "Ru -4.66 1.30 -2.05", "Ru 4.68 1.30 -2.05", "Ru -4.66 -1.39 -2.05", "Ru 4.68 -1.39 -2.05", "Ru -0.77 -0.04 -4.20", "Ru 1.57 1.30 -4.20", "Ru 1.57 -1.39 -4.20", "Ru -0.77 2.65 -4.20", "Ru -0.77 -2.74 -4.20", "Ru -3.10 1.30 -4.20", "Ru -3.10 -1.39 -4.20"]}, "run_times": ["a relaxation in VASP, with no result: 5,925 s on 32 vCPUs (AMD EPYC).", "r²SCAN relaxation in VASP (140 atoms): 9,055 s on 32 vCPUs (Intel Xeon).", "single points of a free atom or molecule in VASP, in several spin states (r²SCAN) (1 atoms): 32 s on 16 vCPUs (AMD EPYC).", "a leg of a r²SCAN trajectory in VASP, 4 runs (141 atoms): 3,977 to 12,414 s each on 32 vCPUs (AMD EPYC).", "single points in VASP (r²SCAN, r²SCAN+rVV10, PBEsol, RPBE), 2 runs (140 to 141 atoms): 2,881 to 3,000 s each on 32 vCPUs (AMD EPYC, Intel Xeon).", "single points of a free atom or molecule in VASP, in several spin states (r²SCAN, r²SCAN+rVV10, PBEsol, RPBE) (1 atoms): 54 s on 16 vCPUs (AMD EPYC).", "r²SCAN single point in VASP, with Bader's charges by critic2 (140 atoms): 2,023 s on 32 vCPUs (AMD EPYC)."]}